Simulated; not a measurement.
{"material": "Fd-3m TiW(100) [bcc (100)] on Cmcm TiSi₂(010)", "family": "joints between two conductors", "design": {"substrate": "TiSi2 Cmcm", "film": "TiW", "fit": 1}, "method": "One abrupt interface between two stoichiometric slabs in vacuum, at 0 K, with the film strained to the substrate. Indices are on the axes of each space group's standard setting. Each crystal was relaxed beforehand in r²SCAN+rVV10 in VASP. The learned potential PET-MAD ranked its faces and endings, and with D3 chose the arrangement, and but for magnetic metals and some other magnets set the film's thinning and inner displacements and each slab's far face, which DFT holds as they are. r²SCAN+rVV10 in our DFT code (PAW, 480 eV, dipole correction) relaxed up to 6 Å on each side of the interface, and the same atoms of each slab alone, for up to three pairs of endings. The values are those of the pair with the highest work of separation less the cost of its two cuts, which is the potential's less what the bare slabs gain in DFT. That pair's bare substrate is then looked up in a table, made once beforehand, of the slabs that this library's calculations relaxed for the same cut of that face. The lowest in the same cell and on the same k-mesh is taken, unless one on another mesh, or in a smaller cell that tiles this one, is clearly lower. Any with more paired anions is passed over. The table's slab is run as it stands, in this cell and on this k-mesh, and here it's 0.27 J/m² lower than the search's own. So the work of separation, the substrate's bare levels and the contact potential are that slab's. The bare film is the search's own, and may not be its lowest.", "check_against_measurements": {"summary": "The works were compared with published values for 30 pairs. The 6 pairs of solid elements, whose values rest on estimated surface energies, were 0.27 J/m² off (root mean square), but the 24 of a metal on a carbide, nitride or boride, mostly measured as liquid drops and then raised by 28% (the median by which the solid metals' calculated surface energies exceed their liquids' measured surface tensions), were 1.3 J/m² too high on average, and their differences hardly beat predicting none (1.15 against 1.26 J/m²). The work functions of 41 faces, nearly all of elements, were 0.31 eV off, and 0.11 eV too low on average. Works between other compounds, and the distance, are unchecked. About a fifth of the library was added after this comparison: most of its magnets, ordered alloys and semimetals, every crystal of over 24 atoms, and those with Pr, Nd or a noble gas.", "properties": {"work of separation": {"bar": "missed, with an error in a change of 1.18 J/m², against a bar of 0.45 and 1.44 for predicting no change", "least_change_taken_as_resolved": "1.45 J/m²"}, "contact potential": {"bar": "missed, with an error in a change of 0.41 eV, against a bar of 0.30 and 0.82 for predicting no change", "least_change_taken_as_resolved": "0.45 eV"}}}, "warnings": ["TiW is a small ordered cell, which stands for a crystal whose mixed atoms are usually disordered.", "Nothing tests how far the two crystals would react in time, or whether this interface could be grown. Other faces, endings or oxygen contents can give very different values."], "caution": "Some of these results are doubtful; see the notes after them.", "substrate": {"formula": "TiSi2", "space_group": "Cmcm", "lattice_lengths_A": [3.522, 13.501, 3.563], "face": "(010)", "cells_in_the_ending": 1, "outer_planes_before_relaxing": "Si₂, Ti at 2.0 Å, Si at 2.6 Å", "on_the_relaxed_bare_face": "each element's outermost atom lies at a depth of 0.0 Å for Si and 2.9 Å for Ti", "bare_work_function_eV": 4.91}, "film": {"formula": "TiW", "space_group": "Fd-3m", "lattice_lengths_A": [6.341, 6.341, 6.341], "face": "(100)", "cells_in_the_ending": 1, "outer_planes_before_relaxing": "TiW, TiW at 1.6 Å", "on_the_relaxed_bare_face": "each element's outermost atom lies at a depth of 0.0 Å for Ti and 0.2 Å for W", "note": "The lattice lengths are the unstrained crystal's, and the bare levels the strained film's.", "bare_work_function_eV": 3.85}, "fit": "5 cells of TiW(100) on 8 of TiSi₂(010), with [031] along [10-1], in 100.4 Å² and 176 atoms; the film is strained by +0.5% and −0.6% in the plane and +0.1% along its normal", "values": {"work_of_separation_J_per_m2": 3.87, "shortest_distance_across_A": 2.44, "contact_potential_eV": -1.06}, "standard_errors": {"work_of_separation_J_per_m2": 0.07, "shortest_distance_across_A": 0.03, "contact_potential_eV": 0.52}, "definitions": {"work_of_separation_J_per_m2": "The energy to part the interface into two relaxed slabs, with the film still strained.", "shortest_distance_across_A": "The shortest distance between an atom of the substrate and one of the film.", "contact_potential_eV": "The film's work function less the substrate's, on the bare faces that join.", "standard_errors": "Rough allowances for tied endings or joined cells, a field in a slab, charge in r²SCAN's bands or a semimetal's gap on the k-mesh. They aren't statistical, and leave out the method's own error."}, "search": ["the learned potential PET-MAD, with D3's dispersion, relaxed 30 placings of 3 pairs of endings, and has a work of separation of 4.40 J/m² for this one, against its own bare slabs", "TiSi₂ ends, before relaxing and in one cell of its face, in Si₂, Ti at 2.0 Å, Si at 2.6 Å", "TiW ends, before relaxing and in one cell of its face, in TiW, TiW at 1.6 Å", "TiW's indices are on its ordered cell's axes, and its (100) is the (100) face of its parent bcc"], "other_endings": ["with TiSi₂ ending in Si, Ti at 0.6 Å, Si₂ at 2.6 Å, the search's own cells rank 0.02 J/m² behind in the same DFT, and that pair was taken no further", "with TiSi₂ ending in Ti, Si at 0.6 Å, Si at 2.2 Å, Ti at 2.8 Å, the search's own cells rank 0.29 J/m² behind in the same DFT, and that pair was taken no further", "another pair of endings ties with the first, in this ranking or in the potential's alone, so its values could have come first"], "bonding": "shortest distance across 2.44 Å (Ti–Si, the film's atom first); contacts within 1.17 times their covalent radii and 0.7 Å of both atoms' shortest: Ti–Si 24.9 per nm² at 2.44–3.14 Å, W–Si 21.9 per nm² at 2.48–3.17 Å", "structure": {"cell_A": [[7.045, 7.127, 0.0], [-7.045, 7.127, 0.0], [0.0, 0.0, 38.4]], "symbols": "Ti Si Si Ti Si Si Ti Si Si Ti Si Si Ti Si Si Ti Si Si Ti Si Si Ti Si Si Ti Si Si Ti Si Si Ti Si Si Ti Si Si Ti Si Si Ti Si Si Ti Si Si Ti Si Si Ti Si Si Ti Si Si Ti Si Si Ti Si Si Ti Si Si Ti Si Si Ti Si Si Ti Si Si Ti Si Si Ti Si Si Ti Si Si Ti Si Si Ti Si Si Ti Si Si Ti Si Si Ti Si Si Ti W Ti W Ti W Ti W Ti W Ti W Ti W Ti W Ti W Ti W Ti W Ti W Ti W Ti W Ti W Ti W Ti W Ti W Ti W Ti W Ti W Ti W Ti W Ti W Ti W Ti W Ti W Ti W Ti W Ti W Ti W Ti W Ti W Ti W Ti W Ti W Ti W Ti W Ti W Ti W", "substrate_atoms": 96, "positions_from_the_learned_potential_A": [[-3.53, 4.45, 6.99], [-1.76, 6.24, 7.18], [-1.76, 4.45, 8.91], [-3.52, 6.23, 9.57], [-3.52, 4.45, 11.53], [-1.76, 6.24, 11.53], [-1.76, 4.45, 13.51], [-3.49, 6.25, 14.16], [-0.04, 4.46, 15.62], [-1.78, 6.26, 16.39], [-1.67, 4.36, 18.11], [-3.71, 6.48, 18.34], [-3.53, 8.02, 6.99], [-1.76, 9.8, 7.18], [-1.76, 8.02, 8.91], [-3.52, 9.8, 9.57], [-3.52, 8.02, 11.53], [-1.76, 9.8, 11.53], [-1.76, 8.02, 13.51], [-3.49, 9.8, 14.1], [-0.07, 8.01, 15.75], [-1.71, 9.82, 16.53], [-1.79, 8.07, 18.77], [3.36, 3.67, 19.32], [-0.0, 0.89, 6.99], [1.76, 2.67, 7.18], [-5.28, 8.02, 8.91], [0.0, 2.67, 9.57], [0.0, 0.89, 11.53], [1.76, 2.67, 11.53], [-5.28, 8.02, 13.51], [-0.03, 2.66, 14.08], [-3.45, 8.09, 15.76], [1.68, 2.64, 16.09], [-5.31, 8.13, 18.13], [0.13, 2.7, 18.25], [-0.0, 4.45, 6.99], [1.76, 6.24, 7.18], [1.76, 4.45, 8.91], [0.0, 6.23, 9.57], [-0.0, 4.45, 11.53], [1.76, 6.24, 11.53], [1.76, 4.45, 13.51], [-0.03, 6.26, 14.09], [3.56, 4.42, 15.72], [1.77, 6.25, 16.13], [1.78, 4.42, 17.81], [0.08, 6.1, 18.24], [-0.0, 8.02, 6.99], [1.76, 9.8, 7.18], [1.76, 8.02, 8.91], [0.0, 9.8, 9.57], [0.0, 8.02, 11.53], [1.76, 9.8, 11.53], [1.76, 8.02, 13.51], [-0.03, 9.79, 14.14], [3.57, 8.02, 15.73], [1.72, 9.72, 16.2], [1.67, 7.88, 18.09], [0.59, 9.75, 18.86], [-0.0, 11.58, 6.99], [-5.29, 6.24, 7.18], [1.76, 11.58, 8.91], [0.0, 13.36, 9.57], [0.0, 11.58, 11.53], [-5.28, 6.24, 11.53], [1.76, 11.58, 13.51], [-0.01, 13.36, 14.11], [-3.5, 4.43, 15.75], [-5.22, 6.32, 16.18], [1.83, 11.58, 17.82], [0.21, 13.33, 18.23], [3.52, 4.45, 6.99], [5.28, 6.24, 7.18], [-1.76, 11.58, 8.91], [3.52, 6.23, 9.57], [3.52, 4.45, 11.53], [5.28, 6.24, 11.53], [-1.76, 11.58, 13.51], [3.55, 6.23, 14.12], [0.02, 11.57, 15.7], [5.32, 6.23, 16.28], [-1.68, 11.81, 18.29], [3.51, 6.42, 18.16], [3.52, 8.02, 6.99], [-1.76, 2.67, 7.18], [5.28, 8.02, 8.91], [3.52, 9.8, 9.57], [3.52, 8.02, 11.53], [-1.76, 2.67, 11.53], [5.28, 8.02, 13.51], [3.53, 9.8, 14.13], [-0.04, 0.87, 15.71], [-1.71, 2.67, 16.26], [5.25, 7.84, 19.04], [-3.56, 3.69, 19.33], [-3.4, 3.74, 31.41], [-0.57, 5.16, 31.16], [-1.29, 3.02, 29.82], [-2.69, 5.88, 29.81], [-0.58, 5.16, 28.23], [-3.4, 3.74, 28.2], [-2.69, 5.88, 26.62], [-1.28, 3.03, 26.62], [-3.4, 3.74, 25.04], [-0.58, 5.17, 25.05], [-1.31, 2.99, 23.46], [-2.68, 5.88, 23.46], [-0.59, 5.16, 22.0], [-3.41, 3.75, 21.88], [-2.21, 5.83, 20.13], [-1.32, 2.92, 20.29], [0.82, 2.32, 31.41], [3.65, 3.73, 31.16], [-4.1, 8.72, 29.82], [1.53, 4.45, 29.81], [3.65, 3.74, 28.23], [0.83, 2.31, 28.2], [1.53, 4.45, 26.62], [-4.1, 8.73, 26.62], [0.83, 2.31, 25.05], [3.64, 3.73, 25.05], [-4.07, 8.7, 23.44], [1.52, 4.44, 23.47], [3.56, 3.69, 21.9], [0.84, 2.32, 21.92], [1.15, 4.56, 20.23], [-3.99, 8.52, 20.28], [2.23, 6.6, 31.41], [5.06, 8.01, 31.16], [4.35, 5.87, 29.82], [2.94, 8.73, 29.81], [5.05, 8.01, 28.23], [2.24, 6.59, 28.2], [2.94, 8.73, 26.62], [4.35, 5.88, 26.62], [2.23, 6.6, 25.04], [5.05, 8.01, 25.06], [4.35, 5.87, 23.47], [2.94, 8.73, 23.44], [5.07, 7.99, 21.89], [2.22, 6.58, 21.92], [2.97, 8.49, 20.19], [4.33, 5.79, 20.46], [-0.59, 12.3, 31.41], [-4.8, 6.58, 31.16], [1.53, 11.58, 29.82], [0.13, 0.17, 29.81], [-4.81, 6.59, 28.23], [-0.58, 12.29, 28.2], [0.12, 0.18, 26.62], [1.53, 11.58, 26.62], [-0.58, 12.29, 25.05], [-4.79, 6.59, 25.05], [1.53, 11.59, 23.43], [0.14, 0.19, 23.47], [-4.72, 6.56, 21.88], [-0.6, 12.3, 21.94], [0.32, 0.36, 20.32], [1.35, 11.74, 20.3], [-1.99, 8.02, 31.41], [0.83, 9.44, 31.16], [0.12, 7.3, 29.82], [-1.28, 10.15, 29.81], [0.83, 9.44, 28.23], [-1.99, 8.01, 28.2], [-1.28, 10.15, 26.62], [0.12, 7.3, 26.62], [-1.98, 8.02, 25.05], [0.83, 9.45, 25.05], [0.14, 7.36, 23.45], [-1.29, 10.14, 23.46], [0.84, 9.53, 21.82], [-1.94, 8.02, 21.87], [-1.42, 10.19, 20.2], [0.23, 7.46, 20.31]], "relaxed_positions_A": [[-3.53, 4.45, 6.99], [-1.76, 6.24, 7.18], [-1.76, 4.45, 8.91], [-3.52, 6.23, 9.57], [-3.52, 4.45, 11.53], [-1.76, 6.24, 11.53], [-1.76, 4.45, 13.51], [-3.5, 6.25, 14.16], [-0.01, 4.47, 15.62], [-1.76, 6.25, 16.35], [-1.72, 4.31, 18.12], [-3.65, 6.52, 18.34], [-3.53, 8.02, 6.99], [-1.76, 9.8, 7.18], [-1.76, 8.02, 8.91], [-3.52, 9.8, 9.57], [-3.52, 8.02, 11.53], [-1.76, 9.8, 11.53], [-1.76, 8.02, 13.51], [-3.51, 9.8, 14.11], [-0.05, 8.02, 15.74], [-1.73, 9.83, 16.43], [-1.77, 8.07, 18.77], [3.31, 3.6, 19.35], [-0.0, 0.89, 6.99], [1.76, 2.67, 7.18], [-5.28, 8.02, 8.91], [0.0, 2.67, 9.57], [0.0, 0.89, 11.53], [1.76, 2.67, 11.53], [-5.28, 8.02, 13.51], [-0.02, 2.66, 14.08], [-3.48, 8.07, 15.78], [1.68, 2.64, 16.12], [-5.32, 8.12, 18.17], [0.07, 2.67, 18.29], [-0.0, 4.45, 6.99], [1.76, 6.24, 7.18], [1.76, 4.45, 8.91], [0.0, 6.23, 9.57], [0.0, 4.45, 11.53], [1.76, 6.24, 11.53], [1.76, 4.45, 13.51], [-0.02, 6.26, 14.08], [3.54, 4.43, 15.72], [1.76, 6.26, 16.15], [1.74, 4.42, 17.86], [0.02, 6.1, 18.29], [-0.0, 8.02, 6.99], [1.76, 9.8, 7.18], [1.76, 8.02, 8.91], [0.0, 9.8, 9.57], [0.0, 8.02, 11.53], [1.76, 9.8, 11.53], [1.76, 8.02, 13.51], [-0.02, 9.79, 14.13], [3.56, 8.03, 15.75], [1.73, 9.75, 16.25], [1.65, 7.86, 18.13], [0.58, 9.76, 18.89], [-0.0, 11.58, 6.99], [-5.29, 6.24, 7.18], [1.76, 11.58, 8.91], [0.0, 13.36, 9.57], [0.0, 11.58, 11.53], [-5.28, 6.24, 11.53], [1.76, 11.58, 13.51], [-0.01, 13.36, 14.1], [-3.51, 4.44, 15.75], [-5.24, 6.28, 16.2], [1.84, 11.61, 17.94], [0.14, 13.32, 18.32], [3.52, 4.45, 6.99], [5.28, 6.24, 7.18], [-1.76, 11.58, 8.91], [3.52, 6.23, 9.57], [3.52, 4.45, 11.53], [5.28, 6.24, 11.53], [-1.76, 11.58, 13.51], [3.54, 6.24, 14.12], [0.01, 11.57, 15.7], [5.3, 6.22, 16.28], [-1.75, 11.75, 18.29], [3.54, 6.45, 18.19], [3.52, 8.02, 6.99], [-1.76, 2.67, 7.18], [5.28, 8.02, 8.91], [3.52, 9.8, 9.57], [3.52, 8.02, 11.53], [-1.76, 2.67, 11.53], [5.28, 8.02, 13.51], [3.53, 9.8, 14.12], [-0.03, 0.87, 15.71], [-1.7, 2.69, 16.19], [5.25, 7.81, 19.13], [-3.56, 3.58, 19.4], [-3.41, 3.72, 31.47], [-0.58, 5.14, 31.23], [-1.29, 3.0, 29.89], [-2.7, 5.85, 29.87], [-0.59, 5.14, 28.3], [-3.4, 3.71, 28.26], [-2.7, 5.85, 26.69], [-1.29, 3.0, 26.69], [-3.42, 3.72, 25.1], [-0.59, 5.14, 25.14], [-1.33, 2.97, 23.56], [-2.7, 5.86, 23.52], [-0.61, 5.13, 22.06], [-3.42, 3.72, 21.98], [-2.26, 5.77, 20.19], [-1.32, 2.9, 20.4], [0.82, 2.3, 31.47], [3.65, 3.71, 31.23], [-4.11, 8.7, 29.89], [1.53, 4.43, 29.87], [3.64, 3.71, 28.3], [0.82, 2.29, 28.26], [1.53, 4.43, 26.69], [-4.11, 8.7, 26.69], [0.82, 2.28, 25.13], [3.64, 3.7, 25.13], [-4.07, 8.68, 23.52], [1.51, 4.41, 23.54], [3.54, 3.64, 21.93], [0.82, 2.3, 22.02], [1.08, 4.52, 20.26], [-3.97, 8.45, 20.31], [2.23, 6.57, 31.47], [5.05, 7.99, 31.23], [4.34, 5.85, 29.89], [2.94, 8.7, 29.87], [5.05, 7.99, 28.3], [2.23, 6.56, 28.26], [2.94, 8.7, 26.69], [4.35, 5.85, 26.69], [2.23, 6.57, 25.12], [5.04, 7.99, 25.14], [4.33, 5.82, 23.52], [2.93, 8.7, 23.5], [5.06, 7.95, 21.95], [2.2, 6.54, 21.97], [2.94, 8.43, 20.25], [4.28, 5.74, 20.53], [-0.59, 12.27, 31.47], [-4.81, 6.56, 31.23], [1.53, 11.55, 29.89], [0.12, 0.15, 29.87], [-4.81, 6.56, 28.3], [-0.59, 12.27, 28.26], [0.12, 0.15, 26.69], [1.53, 11.55, 26.69], [-0.58, 12.27, 25.11], [-4.8, 6.57, 25.12], [1.5, 11.57, 23.49], [0.13, 0.17, 23.52], [-4.73, 6.54, 21.93], [-0.62, 12.29, 21.98], [0.35, 0.36, 20.4], [1.39, 11.68, 20.41], [-2.0, 8.0, 31.47], [0.83, 9.41, 31.23], [0.12, 7.27, 29.89], [-1.29, 10.13, 29.87], [0.82, 9.41, 28.3], [-2.0, 7.99, 28.26], [-1.29, 10.13, 26.69], [0.12, 7.28, 26.69], [-1.99, 8.0, 25.11], [0.82, 9.43, 25.12], [0.14, 7.34, 23.5], [-1.29, 10.12, 23.5], [0.82, 9.5, 21.85], [-1.94, 7.98, 21.93], [-1.42, 10.18, 20.27], [0.21, 7.43, 20.37]], "largest_force_eV_per_A": 0.046}, "notes_on_the_results": {"warnings": ["The joined cell has rearranged, moving an atom of Si in TiSi₂ by 1.4 Å, and another search could end elsewhere.", "The crystals have begun to react or mix, and the values include that. These atoms have lost at least half of their shortest bonds to their own crystal, and are bonded to the other: 1 Si of TiSi₂ (from Ti to W) and 1 Si of TiSi₂ (from Ti to Ti).", "Alone, the slab of TiSi₂ has rearranged, moving an atom of Si by 2.1 Å. Its bare levels are that slab's, and the work is measured against it.", "The method joins the film to the table's slab again only where under 0.5 J/m² of work is left, so this joined cell is the search's own, and may not be the lowest. A lower one would have a higher work, and could have another line-up and dipole.", "The comparison with measurements had each search's own bare slabs and joined cell, so it doesn't test a work that is found this way."]}, "run_times": ["structure search with the learned potential PET-MAD and D3 (176 atoms): 356 s on 16 vCPUs (AMD EPYC).", "r²SCAN+rVV10 relaxation of a slab in our DFT code, 7 runs (80 to 176 atoms): 108 to 549 s each on 16 vCPUs (AMD EPYC, Intel Xeon).", "r²SCAN+rVV10 single point of a slab in our DFT code, 3 runs (176 atoms): 175 to 323 s each on 60 vCPUs (AMD EPYC, Intel Xeon).", "r²SCAN+rVV10 single point of a slab in our DFT code, 4 runs (80 to 96 atoms): 69 to 114 s each on 16 vCPUs (AMD EPYC).", "r²SCAN+rVV10 single point of the table's slab in our DFT code (96 atoms): 107 s on 16 vCPUs (Intel Xeon)."]}